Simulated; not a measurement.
{"formula": "Na2PdH4", "space_group": "I4/mmm", "property": "Seebeck coefficient against doping and temperature", "of": {"carriers": "holes"}, "method": {"name": "Boltzmann equation at a constant relaxation time, on r²SCAN's bands with spin–orbit coupling", "program": "The DFT code and BoltzTraP2 26.3.1", "known_error": "In our only tests with gaps over 1 eV in r²SCAN, on three oxides and TiCoSb, whose gaps reach 2.2 eV, it fell short of all 14 measured coefficients, typically by a third."}, "notes": ["BoltzTraP2 interpolated the bands from 144 k-points that symmetry leaves distinct, and misses further points near the edges by about 1 meV.", "Each mass is that of one parabolic band with as many holes and the same conductivity or Seebeck coefficient.", "The values without an axis are for grains of all orientations side by side.", "While one sign of carrier conducts, the coefficient depends on how the relaxation time changes with energy, and not on its length. The second set of values has scattering in proportion to the density of states, which in doped crystals missed measurements by more, nearly always falling short, and sometimes had the wrong sign.", "Doping only moves the Fermi level in the static crystal's bands, which is crude at 10²¹ per cm³. Phonon drag and polarons are left out, and whether the crystal can be so doped or so heated isn't calculated.", "The remaining notes are on the crystal's structure and ground state.", "The gap in r²SCAN is typically 20 to 30% too narrow, by our tests."], "caution": "Some of these results are doubtful; see the notes after them.", "structure": {"cell": {"a": 5.274, "c": 6.511}, "sites": [["Na", "4d", 0, 0.5, 0.25], ["Pd", "2a", 0, 0, 0], ["H", "8h", 0.22, 0.22, 0]], "relaxed_in": "r²SCAN", "starting_structure": "a calculated one from the Materials Project"}, "values": {"net_doping_per_cm3": [1e+18, 1e+19, 1e+20, 1e+21], "seebeck_coefficient_microvolt_per_K": {"300 K": [671, 473, 277, 102], "600 K": [752, 554, 356, 167], "900 K": [796, 597, 399, 204]}, "seebeck_coefficient_with_scattering_by_density_of_states_microvolt_per_K": {"300 K": [627, 429, 234, 61], "600 K": [702, 504, 306, 115], "900 K": [752, 554, 356, 162]}, "seebeck_coefficient_by_axis_microvolt_per_K": {"a": {"300 K": [697, 499, 302, 125], "600 K": [787, 588, 391, 201], "900 K": [834, 636, 438, 243]}, "c": {"300 K": [666, 468, 271, 96], "600 K": [743, 545, 347, 156], "900 K": [783, 585, 386, 190]}}, "conductivity_over_relaxation_time_1e18_per_ohm_m_s": {"300 K": [0.012, 0.12, 1.2, 11], "600 K": [0.0094, 0.094, 0.92, 8.2], "900 K": [0.0068, 0.068, 0.67, 6.1]}, "conductivity_over_relaxation_time_by_axis_1e18_per_ohm_m_s": {"a": {"300 K": [0.003, 0.03, 0.3, 3.2], "600 K": [0.0029, 0.029, 0.29, 2.8], "900 K": [0.0025, 0.025, 0.25, 2.4]}, "c": {"300 K": [0.031, 0.31, 3.0, 25], "600 K": [0.022, 0.22, 2.2, 19], "900 K": [0.015, 0.15, 1.5, 13]}}, "fermi_level_below_the_valence_band_top_eV": {"300 K": [-0.14, -0.08, -0.02, 0.07], "600 K": [-0.34, -0.22, -0.1, 0.04], "900 K": [-0.57, -0.39, -0.21, -0.02]}, "conductivity_mass_in_electron_masses": {"300 K": [2.3, 2.3, 2.3, 2.7], "600 K": [3.0, 3.0, 3.0, 3.4], "900 K": [4.2, 4.2, 4.2, 4.7]}, "seebeck_mass_in_electron_masses": {"300 K": [4.0, 4.0, 3.9, 3.7], "600 K": [3.7, 3.7, 3.7, 3.6], "900 K": [3.5, 3.5, 3.4, 3.3]}, "highest_power_factor_over_relaxation_time_1e10_W_per_m_K2_s": {"300 K": 13, "600 K": 23, "900 K": 25}, "doping_at_that_power_factor_per_cm3": {"300 K": 4e+20, "600 K": 9e+20, "900 K": 1e+21}, "seebeck_coefficient_at_that_power_factor_microvolt_per_K": {"300 K": 163, "600 K": 176, "900 K": 204}, "gap_of_these_bands_eV": 2.5}, "ground_state": {"method": "r²SCAN", "program": "dft", "energy_above_hull_meV_per_atom": 0, "magnetic_order": "none"}, "notes_on_the_results": {"notes": ["The bands have a gap of 2.50 eV, against a gap of 2.53 eV without spin–orbit coupling.", "Within 0.3 eV of their top, the valence bands have maxima at the zone-boundary point k = (0, 0, 1) (one valley). Here k is in the reciprocal axes of the conventional cell. Valleys with a barrier of under 15 meV between them count as one.", "The highest power factor is sought among the dopings of 10¹⁷ to 10²¹ per cm³ that give the coefficient the carriers' own sign, and leave the Fermi level within 0.5 eV of the gap. At 900 K it is still rising at one of those limits."]}, "run_times": {"this_property": ["r²SCAN+SOC single point with band energies, 2 runs (7 atoms, 5×5×5 k-mesh): 8 s (bands at 50 k-points) and 13 s (bands at 92 k-points) on 16 vCPUs (Intel Xeon).", "r²SCAN+SOC single point with band energies (7 atoms, 5×5×5 k-mesh, bands at 34 k-points): 14 s on 4 vCPUs (Intel Xeon).", "BoltzTraP2, band interpolation and Boltzmann transport (7 atoms, 5 bands, 144 irreducible k-points): 6 s on 4 vCPUs (AMD EPYC).", "BoltzTraP2, band interpolation and search for valleys (7 atoms, 5 bands, 144 irreducible k-points): 3 s on 4 vCPUs (AMD EPYC).", "Together these used 7.1 vCPU-minutes."]}}